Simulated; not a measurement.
{"formula": "Tl2CdSnTe4", "space_group": "I-42m", "property": "band gap", "method": {"name": "HSE06, without phonons or spin–orbit coupling, but for the values that name the coupling", "program": "dft"}, "notes": ["HSE06's band edges were sought on its k-mesh, at points where the ground state's bands lie at or near their edges, and where its own levels pointed to a narrower gap. So a place that symmetry doesn't fix is usually taken from those bands, and is only rough.", "The change that spin–orbit coupling makes to the gap is from HSE06 made self-consistent with it.", "In our tests on 16 gaps under 4 eV, HSE06 with the coupling was 0.2 eV narrower than measured on average, and it can be 1 eV narrower in an ionic crystal.", "Coordinates of k are in the reciprocal axes of the conventional cell."], "values": {"band_gap_eV": 0.76, "gap_type": "indirect", "valence_top_at": "zone-boundary point k = (1, 0, 0)", "conduction_bottom_at": "near k = (0.5, 0.5, 0.26)", "least_direct_gap_eV": 0.92, "least_direct_gap_at": "near k = (0, 0, 0.82)", "band_gap_with_spin_orbit_eV": 0.68, "least_direct_gap_with_spin_orbit_eV": 0.76}, "structure": {"cell": {"a": 8.507, "c": 7.221}, "sites": [["Tl", "4c", 0, 0.5, 0], ["Cd", "2a", 0, 0, 0], ["Sn", "2b", 0, 0, 0.5], ["Te", "8i", 0.1807, 0.1807, 0.2595]], "relaxed_in": "r²SCAN+rVV10", "starting_structure": "a measured one from the Crystallography Open Database"}, "ground_state": {"method": "r²SCAN+rVV10", "program": "dft", "energy_above_hull_meV_per_atom": 0, "band_gap_eV": 0.53, "band_gap_with_spin_orbit_eV": 0.46, "magnetic_order": "none"}, "notes_on_the_results": {"notes": ["The coupling changes the ground state's gap, and its direct gaps on average, by so little that the bands are taken not to be inverted by it."], "on_the_method": {"known_error": "In our tests on 27 semiconductors to which it gave under 1 eV, HSE06 missed the measured gap by 0.2 eV on average."}}, "run_times": {"this_property": ["HSE06 single point with band energies, 2 runs (8 atoms): 55 s (45 k-points, bands at 7 k-points) and 63 s (4×4×4 k-mesh, bands at 5 k-points) on 16 vCPUs.", "HSE06+SOC single point with band energies (8 atoms, 45 k-points, bands at 3 k-points): 2.0 min on 32 vCPUs (AMD EPYC).", "Together these used 95 vCPU-minutes."]}}